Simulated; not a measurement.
{"formula": "ScGa3Al2", "space_group": "Cmmm", "property": "optical response and colour of a metal", "method": {"name": "r²SCAN", "program": "dft", "known_error": "In our tests on 21 metals, its reflectance near 633 nm missed the measured one by 4 percentage points in the median, but by 19 to 28 in copper, TiN and AuAl₂, and in an earlier test by 38 in VN."}, "notes": ["The spectrum is that of independent particles, without local fields or spin–orbit coupling. The free electrons' damping isn't calculated, but taken as 0.1 eV. The transitions between bands are smeared by 0.1 eV, and their lifetimes, which would smooth peaks and dips, are left out.", "A reflectance is a flat surface's at normal incidence, and the colour is that of its mirror reflection in daylight. They and ε are means over polarisations. The film is free-standing and has that mean ε, and the sunlight is AM1.5G. The sphere is far smaller than the wavelength, and a value for a range is a mean over photon energy.", "The lowest plasmon is taken as the first energy at which ε₁ rises through zero with an ε₂ under 2, or under 5 if that zero is sharp. The strongest peak of energy loss can lie far higher. Over 8 eV ε₁ often grazes zero, so the plasmon can be many eV wide, and another zero could have counted. Its energy hasn't been tested against measurement."], "values": {"unscreened_plasma_energy_of_free_electrons_eV": 5.62, "least_unscreened_plasma_energy_over_polarisations_eV": 5.22, "polarisation_of_plasmon_and_onset": "along a", "lowest_plasmon_eV": 14.77, "interband_onset_eV": null, "reflectance_percent": {"450 nm": 71, "550 nm": 73, "633 nm": 71, "650 nm": 71}, "permittivity_at_633_nm": {"ε1": -16, "ε2": 42}, "interband_ε2": {"0.5 eV": 156, "0.75 eV": 84, "1 eV": 65, "1.25 eV": 57, "1.5 eV": 49, "2 eV": 41, "3 eV": 21, "5 eV": 6.4}, "plasmonic_quality_−ε1/ε2_at_633_nm": 0.38, "colour_CIELAB": {"L*": 88, "a*": -1, "b*": 1, "C*": 1}, "sunlight_absorbed_by_an_opaque_piece_percent": 27, "daylight_through_a_10_nm_film_percent": 10, "width_of_hyperbolic_range_eV": 0.0, "absorption_of_a_small_sphere_in_water_um2_per_um3": {"400 to 700 nm": 7.6, "700 to 1350 nm": 2.5}, "mean_interband_ε2_from_800_to_2500_nm": 75}, "structure": {"cell": {"a": 4.171, "b": 12.067, "c": 4.007}, "sites": [["Sc", "2a", 0, 0, 0], ["Ga", "2c", 0.5, 0, 0.5], ["Ga", "4j", 0, 0.1701, 0.5], ["Al", "4i", 0, 0.3265, 0]], "relaxed_in": "r²SCAN", "starting_structure": "a calculated one from the Alexandria database"}, "ground_state": {"method": "r²SCAN", "program": "dft", "energy_above_hull_meV_per_atom": 80, "magnetic_order": "none"}, "notes_on_the_results": {"notes": ["The free electrons' plasma energy is 5.62 eV (6.1 along a, 5.4 along b and 5.2 along c). The plasmon is given for light polarised along a, where the crystal conducts best. With the transitions between bands, the lowest plasmon lies at 14.77 eV, where that polarisation's ε₁ rises through zero and ε₂, with the free electrons' part, is 0.08.", "For light polarised along a, the ε₂ of the transitions between bands is already over 1 at 0.3 eV, the lowest energy that is looked at, so no onset is given. A clear window, in which it stays under 1 just above the plasmon, is looked for only where the plasmon lies under 5 eV.", "At 633 nm, depending on the polarisation, it reflects 73% along a, 71% along b and 69% along c, a contrast of 4 points.", "The absorption of a small sphere of it in water has no strong, clear peak between 0.5 and 5 eV, but rises to 44 μm² per μm³ by 5 eV. The sphere's plasmon needs ε₁ near −3.5 and a small ε₂."]}, "run_times": {"this_property": ["r²SCAN single point with independent-particle optics (6 atoms, 576 k-points, 288-point k-mesh for the optics, 65 bands, k·p interpolation between the k-points): 71 s on 4 vCPUs (AMD EPYC)."]}}